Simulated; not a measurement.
{"formula": "Mg2ScCl6", "space_group": "P-1", "property": "band gap", "method": {"name": "HSE06, without phonons or spin–orbit coupling", "program": "dft", "known_error": "We have no test on such magnets, and in our tests on 44 magnetic insulators of 3d metals HSE06 missed the measured gap by 0.7 eV on average."}, "notes": ["The least direct gap is taken within one spin.", "Coordinates of k are in the reciprocal axes of the conventional cell.", "The remaining notes are on the crystal's structure and ground state.", "r²SCAN+rVV10 can choose the wrong magnetic order, or give one to a crystal that really has none."], "caution": "The crystal's structure or ground state is in some doubt; see the notes after the results.", "values": {"band_gap_eV": 1.59, "gap_type": "indirect", "valence_top_at": "zone-boundary point k = (0, 0.5, 0)", "conduction_bottom_at": "zone-boundary point k = (0, 0.5, −0.5)", "least_direct_gap_eV": 1.65, "least_direct_gap_at": "zone-boundary point k = (0.5, 0.5, 0)", "sizes_of_the_largest_moments_within_atomic_spheres_μB": {"Sc": 0.58}}, "structure": {"cell": {"a": 7.046, "b": 7.14, "c": 8.611, "alpha": 89.58, "beta": 77.06, "gamma": 74.82}, "sites": [["Mg", "2i", 0.1567, 0.0875, 0.3391], ["Mg", "2i", 0.1653, 0.5825, 0.3299], ["Sc", "2i", 0.4987, 0.7874, 0.0002], ["Cl", "2i", 0.0987, 0.1004, 0.636], ["Cl", "2i", 0.1018, 0.5955, 0.6319], ["Cl", "2i", 0.1913, 0.0817, 0.0432], ["Cl", "2i", 0.24, 0.5658, 0.0328], ["Cl", "2i", 0.4219, 0.7721, 0.3092], ["Cl", "2i", 0.4238, 0.2632, 0.3089]], "relaxed_in": "r²SCAN+rVV10", "starting_structure": "a calculated one from the Alexandria database"}, "ground_state": {"method": "r²SCAN+rVV10", "program": "dft", "energy_above_hull_meV_per_atom": 25, "band_gap_eV": 0.92, "magnetic_order": "ferromagnetic", "kind_of_order_is_decided_in_this_method": false}, "notes_on_the_results": {"notes": ["Both edges belong to the majority spin.", "The remaining notes are on the crystal's structure and ground state.", "The crystal's relaxation began in space group C2/m with 9 atoms in the primitive cell, and didn't keep that symmetry.", "The magnetic order is undecided, since the lowest states are too close to rank with confidence."]}, "run_times": {"this_property": ["HSE06 single point with band energies (18 atoms, 18 k-points, bands at 7 k-points, spin-polarised): 2.7 min on 16 vCPUs (Intel Xeon)."]}}